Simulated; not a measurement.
{"formula": "Sr2Rh3IrGe4", "space_group": "P-4m2", "property": "Mössbauer parameters", "of": {"nucleus": "193Ir"}, "method": {"name": "r²SCAN", "program": "dft", "known_error": "These runs use's own PAW data, which differ from the ground state's."}, "notes": ["Spin–orbit coupling is left out, which can move the gradients at and beside Ir. In our tests it moved some heavy elements' by next to nothing, and Bi's in Bi₂Se₃ by over half."], "structure": {"cell": {"a": 4.194, "c": 10.846}, "sites": [["Sr", "2g", 0, 0.5, 0.2503], ["Rh", "1a", 0, 0, 0], ["Rh", "1b", 0.5, 0.5, 0], ["Rh", "1c", 0.5, 0.5, 0.5], ["Ir", "1d", 0, 0, 0.5], ["Ge", "2g", 0, 0.5, 0.6175], ["Ge", "2g", 0, 0.5, 0.8836]], "relaxed_in": "r²SCAN", "starting_structure": "a guess, made by putting other elements into another crystal's structure, and relaxing or resizing it with learned potentials"}, "values": {"sites": {"Ir": {"isomer_shift_mm_per_s": -0.5, "quadrupole_splitting_mm_per_s": 0.58, "Vzz_1e21_V_per_m2": 3.77, "asymmetry": 0, "Vzz_axis": "along c"}}}, "ground_state": {"method": "r²SCAN", "program": "dft", "energy_above_hull_meV_per_atom": 0, "magnetic_order": "none"}, "notes_on_the_results": {"notes": ["The parameters are for atoms at rest. Velocities are for the γ ray of 73 keV. The splitting has the sign of eQVzz, for the ground level's tabulated quadrupole moment Q of +751 mb (Stone, IAEA, INDC(NDS)-0833, 2021).", "By Löwdin's projections in the DFT code, Ir's d orbitals hold 8.09 electrons, and dxy + dx²−y² − (dxz + dyz)/2 − dz² is −0.15, with z along the axis of Vzz. These counts move charge from anions to cations, so they compare only between sites with like neighbours, and to about 0.03 electron. A positive imbalance makes Vzz more positive, but uneven p orbitals, which aren't counted, often outweigh it.", "The isomer shift is against Ir metal, from the density at the nucleus by a straight line that is fitted to the measured shifts of 7 sites. So few sites make the known error itself unsure, and five of them are complex ions, which we calculated in salts of our own choice."]}, "run_times": {"this_property": ["r²SCAN single point with electric field gradients (10 atoms, 2,000 k-points): 3.6 min on 4 vCPUs (Intel Xeon).", "r²SCAN single point with electric field gradients on a coarser k-mesh as a check (10 atoms, 968 k-points): 47 s on 4 vCPUs (Intel Xeon).", "r²SCAN single point (10 atoms, 432 k-points): 40 s on 4 vCPUs (AMD EPYC).", "Together these used 20 vCPU-minutes."]}}